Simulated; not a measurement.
{"formula": "CrSi2", "space_group": "P6_222", "property": "point defect", "of": {"defect": "As on Si's site"}, "method": {"name": "r²SCAN supercell at one k-point, searched from several starting structures in PBEsol, corrected for its size, and set against HSE06's band edges", "program": "VASP 6.6.1, with our DFT code for the band edges and the permittivity, and pydefect 0.10.1 for the correction", "known_error": "Twenty donors' levels were 0.15 eV from measured ones on average, but the seven deeper than 0.1 eV were 0.4 off and the worst 1.4; formation energies were 0.5 eV off for Schottky and Frenkel pairs, nearly all in halides, and a like calculation of neutral oxygen vacancies was 0.8 eV off."}, "notes": ["Charges from +1 to −1 were calculated, in a supercell of 72 atoms whose images lie 9.9 Å apart. There, at one mean-value k-point, away from Γ, VASP relaxed seven defect structures with PBEsol, and then, with r²SCAN, the best at each charge that the defect held. A relaxation stops, often at its first step in the second functional, once it is predicted to gain under 4 meV more in the first or 8 meV in the second, and that gain is counted. One that runs out of steps may have up to 50 meV left. The size correction (after Kumagai and Oba) uses a static permittivity of 49 to 56 by axis.", "Only the nearest neighbours are listed, so longer bonds may be left out.", "The remaining notes are on the crystal's structure and ground state.", "A real form can lie above another if it is made at high pressure or temperature. DFT can also misrank two forms, as r²SCAN puts rutile above anatase, and hcp Co above bcc.", "r²SCAN puts the magnetic metals Cr, Fe and Co too low in energy beside many of their compounds, so one that has been made can seem unstable, most of all where that element is among its competing phases.", "In an intermetallic compound, boride, carbide or silicide of a transition metal, the gap in r²SCAN can be too wide as well as too narrow."], "caution": "The crystal's structure or ground state is in some doubt; see the notes after the results.", "values": {"host_band_gap_eV": 1.38, "stable_charges": [1, 0], "transition_levels": [{"charges": "+1/0", "above_valence_band_eV": 1.03, "below_conduction_band_eV": 0.35}], "formation_energy_with_fermi_level_at_valence_band_top_eV": {"+1": 1.11, "0": 2.13}, "formation_energy_with_fermi_level_in_mid_gap_eV": 1.79, "growth_for_these_energies": {"favours_the_defect": "most", "chemical_potentials_from_elements_at_0_K_eV": {"As": -0.19, "Si": -0.06}, "in_equilibrium_with": ["solid CrAs from the Materials Project", "solid SiAs (structure by analogy)"]}, "unpaired_electrons": {"+1": 0, "0": 1}, "capture_of_a_carrier": {"charge_before": 0, "captures": "hole", "zero_phonon_line_eV": 1.03, "relaxation_energy_eV": 0.14, "mean_phonon_energy_meV": 45, "huang_rhys_factor": 3.1, "classical_barrier_to_nonradiative_capture_eV": 1.39, "emission_peak_if_radiative_eV": 0.89, "emission_width_at_300_K_eV": 0.22}}, "structure": {"cell": {"a": 4.365, "c": 6.314}, "sites": [["Cr", "3c", 0.5, 0, 0], ["Si", "6i", 0.1662, 0.3324, 0]], "relaxed_in": "r²SCAN", "starting_structure": "a measured one from the Crystallography Open Database"}, "ground_state": {"method": "r²SCAN", "program": "our DFT code", "energy_above_hull_meV_per_atom": 21, "magnetic_order": "none"}, "notes_on_the_results": {"notes": ["Aligned by the mean electrostatic potential, HSE06's valence-band top lies 0.40 eV below r²SCAN's, and its conduction-band bottom 0.38 eV above r²SCAN's, whose gap is 0.60 eV with the supercell's settings. Unless it is said below, a deep level stays put while those edges move, so its depth changes by that edge's shift.", "At a charge of +1, it has 5 Cr at 2.45 to 2.53 Å and 5 Si at 2.50 to 2.59 Å, where Si had 5 Cr at 2.45 to 2.52 Å and 5 Si at 2.45 to 2.52 Å. At a charge of 0, with one unpaired electron and 59% of the atoms' spin on two Cr, it has 5 Cr at 2.47 to 2.55 Å and 6 Si at 2.51 to 3.01 Å, where Si had 5 Cr at 2.45 to 2.52 Å and 6 Si at 2.45 to 3.03 Å.", "At a charge of 0 the defect can capture a hole from the valence-band top, which frees 1.03 eV. The atoms then move, by 0.7 amu^½ Å in mass-weighted distance, and give 0.14 eV to phonons, so the emission peaks at 0.89 eV. Of that relaxation, 0.04 eV is the correction for the cell's size, mostly for the ions' polarisation beyond it. The motion and its forces are only those within the cell. By the forces that set off that motion, the phonons' mean energy is 45 meV, and so the Huang–Rhys factor is 3.1. That makes the band 0.19 eV wide at half its height in the cold, and 0.22 eV at 300 K. The two states' parabolas cross 1.4 eV up, which is the classical barrier to capture without light. Any error in HSE06's gap passes into these energies. Stiff modes rule the phonons' mean energy, so the Huang–Rhys factor is a lower bound. In our tests in GaN, this method's emission peaks were 0.15 to 0.9 eV too low.", "The remaining notes are on the crystal's structure and ground state.", "The crystal lies 21 meV per atom above another structure of this formula, one from the Materials Project in space group I4/mmm."]}, "run_times": {"this_property": ["Our DFT code, r²SCAN single point (9 atoms, 108 k-points): 5 s on 4 vCPUs (AMD EPYC).", "Our DFT code, HSE06 single point with band energies (9 atoms, 180 k-points, bands at 2 k-points): 39 s on 16 vCPUs (AMD EPYC).", "Our DFT code, r²SCAN single point with band energies (9 atoms, 245 k-points, bands at 4 k-points): 5 s on 4 vCPUs (AMD EPYC).", "Our DFT code, r²SCAN DFPT Γ-point phonons, permittivity and Born charges with their ground state (9 atoms, 486 k-points, 486-point k-mesh for the density and further k-points of its own for the field's response): 30 s on 16 vCPUs (AMD EPYC).", "pydefect, finite-size charge corrections, 8 runs: 2 to 3 s each on 4 vCPUs, summing to 18 s.", "Its runs, timed or not, include those on the perfect crystal, and any on an element, but not those behind its hull of competing phases."]}}